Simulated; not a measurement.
{"formula": "Ho2CoIn8", "space_group": "P4/mmm", "property": "plasma frequency and Fermi velocity", "method": {"name": "r²SCAN", "program": "Our DFT code and BoltzTraP2 26.3.1", "known_error": "In our tests on 28 metals, its plasma frequencies missed the measured ones by 13% in the median and were mostly too high, most of all in the magnets Fe and FeSn, at 1.7 and 2.6 times the measured."}, "notes": ["BoltzTraP2 interpolated the bands from 10296 irreducible k-points. The sums over the Fermi surface are at 300 K, without spin–orbit coupling, averaged over magnetic domains. The plasma frequency is Drude's, unscreened. All electrons are taken to have one mean free path λ, which isn't calculated. Correlations that make electrons heavier are left out.", "These are the figures of the magnetic order that is given, and can change much with that order.", "The remaining notes are on the crystal's structure and ground state.", "Ho is calculated as trivalent, with its 4f electrons held in the core, so their moment and levels are left out. Its PAW file is pslibrary's, regenerated with an added f projector that was set by agreement with VASP."], "caution": "The crystal's structure or ground state is in some doubt; see the notes after the results.", "values": {"plasma_frequency_eV": 4.2, "rms_fermi_velocity_1e5_m_per_s": 6.29, "resistivity_times_mean_free_path_1e-16_ohm_m2": 19.0, "lowest_plasma_frequency_eV": 2.95, "highest_plasma_frequency_eV": 4.7, "resistivity_times_mean_free_path_along_best_axis_1e-16_ohm_m2": 15.6, "resistivity_times_mean_free_path_along_worst_axis_1e-16_ohm_m2": 33.6}, "structure": {"cell": {"a": 4.549, "c": 12.038}, "sites": [["Ho", "2g", 0, 0, 0.307], ["Co", "1a", 0, 0, 0], ["In", "2e", 0, 0.5, 0.5], ["In", "2h", 0.5, 0.5, 0.3065], ["In", "4i", 0, 0.5, 0.1192]], "relaxed_in": "r²SCAN", "starting_structure": "a calculated one from the Materials Project"}, "ground_state": {"method": "r²SCAN", "program": "our DFT code", "energy_above_hull_meV_per_atom": 0, "magnetic_order_without_4f_moments": "antiferromagnetic", "kind_of_order_is_decided_in_this_method": false}, "notes_on_the_results": {"notes": ["The plasma frequency is 4.70 eV in the ab plane and 2.95 along c, with a root mean square of 4.20. On their own k-mesh, these sums have 0.39 states per eV and atom at the Fermi level.", "The resistivity times λ is 15.6 × 10⁻¹⁶ Ω m² in the ab plane and 33.6 along c, with a harmonic mean of 19.0.", "The remaining notes are on the crystal's structure and ground state.", "The magnetic order is undecided, since the lowest states are too close to rank with confidence. Only some starts reach its moments, and DFT often gives such a metal moments that the real one lacks, so this one's may not be real."]}, "run_times": {"this_property": ["Our DFT code, r²SCAN single point with band energies, 38 runs (22 atoms, 200 k-points, spin-polarised): from 51 s (bands at 36 k-points) to 6.2 min (bands at 572 k-points) on 16 vCPUs (AMD EPYC), summing to 2.1 h.", "BoltzTraP2, band interpolation and Boltzmann transport, 5 runs (22 atoms, 22 bands): from 5 s (36 irreducible k-points) to 17 s (1,338 irreducible k-points) on 4 vCPUs (AMD EPYC), summing to 45 s.", "BoltzTraP2, band interpolation and Boltzmann transport, 2 runs (22 atoms, 22 bands): 55 s (3,595 irreducible k-points) and 10 min (10,296 irreducible k-points) on 32 vCPUs (AMD EPYC).", "Together these used 40 vCPU-hours."]}}